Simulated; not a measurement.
{"fragment": "HF", "formula": "HF", "covered_by": "F*, 21 in the cell, or 15.4 a nm²", "face": "C54-TiSi₂(111)", "about": "Part of a network of reactions for the thermal atomic layer deposition of TiSi2 on itself. The slab was cut from the crystal at rev-vdW-DF2's lattice (a = 4.805, b = 8.267, c = 8.541 Å), and is 6.9 Å thick, with its lowest 42% of atoms held and Si outermost. In rev-vdW-DF2 it had the lowest surface energy of 26 endings of 9 low-index faces that aren't polar, each in its smallest cell, at chemical potentials midway between those of the film's equilibria with its two neighbouring solids. In rev-vdW-DF2's tests of this slab with Cl, CO and an adatom, a finer k-mesh than the energies' moved an energy of adsorption by up to 0.01 eV (1.1%), a wider cell (where the site was the same) by 0.006 eV (0.5%), and more held layers by 0.04 eV (3.5%), where the percentages are of those energies' mean size. The film is taken to be this form of the crystal, though it may grow in another, or be amorphous.", "method": "Plane-wave PAW DFT in our DFT code. rev-vdW-DF2 made the structures and vibrations, from starts that learned potentials proposed, and r²SCAN+rVV10, optB88-vdW and RPBE are single points on those structures. optB88-vdW is close kin to rev-vdW-DF2, so their agreement shows little. RPBE has no dispersion, so it binds large fragments too weakly, to the slab and to each other. A star marks what is adsorbed. Energies are electronic, with no zero-point energy unless they say so. PET-MAD ran with D3 dispersion. The slab is Ti24Si48, with its lowest 30 atoms held, in a cell of 1.36 nm² by 22.5 Å, with a dipole correction. Its k-mesh is 2×2 shifted for structures and 3×3 for energies, which are extrapolated from a Gaussian smearing of 0.2 eV. Each energy had a search for lower electronic states. rev-vdW-DF2's also tested for a magnet, and the other methods have spin only where it found one. In a bond or a structure the slab's atoms are marked (s) and the layer's (l), and z is from the slab's highest atom under the layer alone. Atoms count as bonded within 1.22 times the sum of their covalent radii plus 0.1 Å, and hollows of different stacking aren't told apart. Wavenumbers are with the slab held still, so by the reduced mass the stretch of a bond to one of its atoms is too low, by up to about half where that atom is much the lighter. The layer is held still too, so the stretch of a heavy atom's bond to one of its light atoms can be several times too low. The layer's copies are spectators, and whatever the equation names is added to them. Every structure has that same count, which stay whole on the slab but are arranged anew, and its energy is taken against the layer alone, as its own search arranged it, which needn't be the lowest way. What is added can squeeze the spectators into the rest of a small cell, which can cost more than on a wide face at this coverage. Only a metal atom that is added, bare or in a complex, may bond to spectators, and not if one of its ligands is their like. Any other bond to one counts as another species, and so as another step. Whether such a layer would form, or last at a process's temperature, isn't tested here.", "the_layer_alone_in_rev-vdW-DF2": {"copies_by_their_bonds": {"F to 1 Si and 1 Ti": 11, "F to 1 Si": 9, "F to 2 Ti": 1}, "it_rebuilds_the_face": "It moves atoms of the slab by up to about 1.7 Å."}, "known_errors": ["Against 9 binding energies of H, O and small molecules on Ru, Rh and Ir, derived from measurements, the mean absolute error was 0.33 eV (29% of the mean size) in rev-vdW-DF2, 0.49 (43%) in r²SCAN+rVV10, 0.33 (29%) in optB88-vdW and 0.29 (25%) in RPBE. In rev-vdW-DF2, all of them were too strong. RPBE's error is mostly that of NH₃ and two alkanes, which it binds too weakly or not at all. In rev-vdW-DF2, 7 differences between them of over 0.2 eV (0.61 on average) were 25% off, and 100% had the right sign. So rev-vdW-DF2 missed our pass mark (0.2 eV and 25%, with differences under 50% off and 85% right in sign). Trends between faces are barely tested. No measured case had a halogen, a precursor or a large ligand, or was on Mo or a compound.", "That check is of clean faces. Among spectators only two values were checked, water's binding among O on Ru and CO's barrier to burning among O on Rh (with 0.44 of a layer, against the measured 0.5), and the mean absolute error was 0.18 eV (20% of the mean size) in rev-vdW-DF2, 0.33 (37%) in r²SCAN+rVV10, 0.18 (21%) in optB88-vdW and 0.27 (30%) in RPBE. These are too few for a pass.", "A lower arrangement may exist. A fragment that is no step's reactant has seldom had such a start.", "Of 161 random states and tops on covered faces, a search twice as long from another seed found one lower by over 0.1 eV for 29 (18%), by 1.12 eV at most, and only a higher one for 25. It found one for 1 of the 2 that had none.", "In 14 random cases with no spin in the narrower cells, VASP's r²SCAN+rVV10 gave the saddles' heights over their two ends within 0.008 eV of this program's on average (1.0% of their mean size), and 0.04 eV at worst."], "search": "The learned potential PET-MAD relaxed 124 starts, and then 128 changes to the lowest. Some were set aside, as one of the slab's atoms left its site (14 starts); a spectator rose out of contact with the slab (8 starts); it bonded to a spectator (7 starts); it broke up (7 starts). Another learned potential relaxed the lowest again. DFT relaxed 6 of the proposed structures. The given state is from one that was taken from the path of a step.", "reaction": "HF(g) → HF*", "its_energy_eV": {"covered": {"rev-vdW-DF2": -0.33, "r²SCAN+rVV10": -0.39, "optB88-vdW": -0.37, "RPBE": -0.07, "range": "0.32 eV, 110% of their mean size (0.06 eV without RPBE)", "signs": "agree"}, "clean": {"rev-vdW-DF2": -0.21, "r²SCAN+rVV10": -0.23, "optB88-vdW": -0.22, "RPBE": -0.05}}, "rise_from_the_clean_face_eV": {"rev-vdW-DF2": -0.12, "r²SCAN+rVV10": -0.17, "optB88-vdW": -0.15, "RPBE": -0.02, "range": "0.15 eV, 130% of their mean size (0.05 eV without RPBE)", "signs": "too near zero to tell"}, "in_rev-vdW-DF2": {"bonded": "it lies clear of the slab", "bonded_on_the_clean_face": "no bond to the slab", "bonds_to_the_slab_Å": "none, and the nearest contact is 3.11 Å", "own_bonds_Å": {"F1–H2": 0.94}, "bader_charge_e": -0.01, "bader_charges_e": {"F1": -0.73, "H2": 0.71}, "work_function_eV": {"the_layer_alone": 6.13, "with_it": 6.17}, "wavenumbers_cm-1": "57 81 137 487 500 3721", "to_the_nearest_spectators_Å": ["H2–F(l) 1.80", "F1–F(l) 2.82", "F1–F(l) 2.90"], "structure_Å": "F1 0.00 0.00 1.26; H2 0.88 0.34 1.33; F(l) 2.54 0.95 1.00; F(l) -1.51 1.80 -0.30; F(l) -2.45 -0.57 -0.18"}, "notes_on_the_results": {"doubts": ["HF*, with the layer, moves an atom of the slab by about 1.81 Å, so it doesn't simply lie on the face as that was cut."]}, "run_times": ["a search for a fragment's layers with the learned potential PET-MAD (102 atoms): 4,499 s on 16 vCPUs (AMD EPYC).", "anneals by molecular dynamics, and relaxations with a learned potential, and not DFT (93 atoms): 82 s on one shared H100.", "relaxations with a learned potential, and not DFT, 2 runs (93 to 95 atoms): 2 to 4 s each on one shared H100.", "rev-vdW-DF2 relaxation of a slab in our DFT code, 11 runs (93 to 95 atoms): 63 to 225 s each on 16 vCPUs (AMD EPYC, Intel Xeon).", "rev-vdW-DF2 single point on a slab in our DFT code, with a search for lower electronic states, 5 runs (93 to 95 atoms): 22 to 341 s each on 16 vCPUs (AMD EPYC, Intel Xeon).", "a search for a fragment's poses with the learned potential PET-MAD (74 atoms): 188 s on 16 vCPUs (AMD EPYC).", "a search for a fragment's poses among spectators with the learned potential PET-MAD (95 atoms): 1,572 s on 16 vCPUs (AMD EPYC).", "r²SCAN+rVV10 single point on a slab in our DFT code, with a search for lower electronic states, 3 runs (93 to 95 atoms): 142 to 183 s each on 16 vCPUs (AMD EPYC, Intel Xeon).", "optB88-vdW single point on a slab in our DFT code, with a search for lower electronic states, 3 runs (93 to 95 atoms): 29 to 57 s each on 16 vCPUs (AMD EPYC).", "RPBE single point on a slab in our DFT code, with a search for lower electronic states, 3 runs (93 to 95 atoms): 24 to 49 s each on 16 vCPUs (AMD EPYC).", "rev-vdW-DF2 force constants of an adsorbate by finite differences in our DFT code (95 atoms): 119 s on 16 vCPUs (AMD EPYC)."]}